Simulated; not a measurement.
{"subject": "A step of wet etching: the Si–Si bond of Si(OH)₃–SiH₂BH₃⁻, attacked in water by HO₂⁻, as an oxidant, with 3 further water molecules", "context": "The cluster is a free molecule that stands for one site of boron-doped silicon, with no lattice to hold it. The etchant is met in the SC-1 clean. Clusters and etchants are crossed systematically, so this needn't be a workable etch, and one step's rate isn't a film's etch rate.", "cluster_smiles": "[BH3-][SiH2:2][Si:1](O)(O)O", "etchant_smiles": "[O-:3][OH:4]", "numbered_atoms": "1 is the centre, 2 leaves it, and 3 or an atom like it attacks, and parts from 4. Protons on N, O, S and halogens are free to move, so the names are of the starting forms.", "total_charge": -2, "method": {"search": "A learned potential (OrbMol-v2), with a correction for the solvent that we fitted to DFT, searched at random for the complexes, intermediates and saddles, with protons passing directly or by way of the other molecules. It kept only paths on which the named etchant breaks the named bond, though a water may bind the centre too, and which leave the cluster's other bonds whole. So an attack by another of the molecules, on another bond or on a capping group may be faster. Most of that search ran on a quicker network that we taught to copy the potential, which then refined the lowest. All structures are closed shells, so no path by way of radicals, or of the solid's own electrons and holes, was searched.", "structures_and_vibrations": "B3LYP-D4 in PySCF, in a C-PCM continuum of water with SMD's radii (but at least 2 Å for metals), then converged the lowest candidates, followed each saddle downhill to both its ends by relaxations in short steps, and gave the vibrations, by differences of its forces. Its basis is def2-SVP on H to F, and def2-TZVP on heavier atoms without the main groups' f functions, with diffuse functions on N, chalcogens and halogens. Every structure, vibration and energy here is from DFT or beyond. ", "energies": "Final energies are single points by PySCF, in the def2-TZVPD basis with density fitting, in SMD's continuum of water at 25 °C, with SMD18's radii for Br and I and at least 2 Å for each metal. Elements past Kr have def2's scalar-relativistic core potentials, and there is no other relativity, no spin–orbit coupling and no counterpoise correction. The second continuum is C-PCM, with 1.2 times the van der Waals radii (1.32 Å for H, and at least 2.4 Å for metals) and no surface tensions. The values in a vacuum are on the same structures. There most ions with two or more negative charges don't bind their last electrons, which only the basis holds in. CCSD(T) is a composite estimate of its basis limit in a vacuum, with ωB97M-V's solvation energy added: Hartree–Fock in quadruple zeta, MP2's correlation extrapolated from triple and quadruple zeta (both by PySCF), and Psi4's DLPNO-CCSD(T) less its local MP2 in triple zeta, with its normal cut-offs, but for a tight one on pairs and looser ones on triples. The bases are jun-cc-pV(n+d)Z for H, B to F and Al to Cl, cc-pwCVnZ for the d block, and aug-cc-pwCVnZ less its highest diffuse shell for the heavier p block, with core potentials from Cu on. The d block's outer cores and the heavier p block's d shells are correlated, and other cores are frozen. On 14 small reactions of ours, the local approximation was 0.014 eV (0.6% of their mean size) from canonical CCSD(T) on average, and at most 0.04 eV (3%), and bound every complex a little too weakly.", "charges_and_bond_orders": "Charges, Wiberg's bond orders (both in intrinsic atomic orbitals) and frontier levels are ωB97M-V's in SMD. Atoms are numbered by their lines in that point's own structure, and angles are in degrees.", "free_energies": "A free energy adds to each method's energy the zero-point and thermal terms of a rigid rotor and harmonic oscillator, with Grimme's free-rotor entropy for soft modes, at 1 mol/L. Each state is the lowest arrangement that was found for it, with no symmetry number or entropy of conformers, so values are for one bond. Changes of conformer and of hydrogen bonds, the moves of protons away from an intermediate's centre or within the reactants' and products' complexes, and a metal's uptake of water are all taken to be fast.", "barriers_and_rates": "The barrier is the largest rise in free energy along the path, from the separate reactants, their complex, or any intermediate that is reached before that rise's top. B3LYP-D4, with estimated thermal terms, judges which minima off the path are so reached. But where such a minimum seemed deep enough to raise the barrier, and its way in lay within about 30 kJ/mol of that top, ωB97M-V at 25 °C settles it for all methods. Every method's barrier is along the path that is lowest by ωB97M-V, which needn't be its own lowest. Rates are Eyring's, with no tunnelling or recrossing. The continuum is that of pure water at 25 °C at every temperature, which is a rough stand-in for a hot or concentrated bath, and its own entropy is counted in the energy. Bringing molecules together costs a gas's entropy here, so a barrier from the separate reactants probably grows too fast with temperature, by roughly 15 kJ/mol in 100 K, and these rates give no reliable activation energy."}, "known_errors": "These calculations missed their check against measurements, in every method. On 31 measured rates of molecules in water, ωB97M-V's barriers are 13 kJ/mol (17%) off on average, which is over a hundredfold in rate. It orders 49 of 53 clearly different pairs of molecules' rates rightly, but its differences are about as far off as the measured ones are large. Against 19 etch rates of Si, Ge and their compounds, each taken as one site's barrier, it's 27 kJ/mol (30%) off, and orders only 16 of 21 clear pairs rightly, so it doesn't predict selectivities. Its 22 activation energies are 30 kJ/mol (51%) too low on average. No molecule tested an oxidation, fluoride's attack on Si, or any bond of Si or Ge but Si–O, and nothing tested HfO₂, ZrO₂, a low-k film or any III–V compound but AlN. For Si–Si and Si–H bonds, ωB97M-V's barriers are 4 kJ/mol (5%) off on average against five etch rates of silicon, in baths with no oxidant. In our oxidations by peroxides, ωB97M-V is on average 14 kJ/mol (about 12% of the barrier) above CCSD(T) at 100 highest saddles whose O–O is over 1.7 Å, by up to 49, but on average level with it at 292 shorter ones. So a barrier with a long O–O is probably too high, and its choice between two mechanisms with unlike O–O lengths is unreliable. The products' complex is the lowest oxidised form that was found, which may lie further steps beyond the last saddle. In our own tests, three new searches in place of the one, with an earlier and less thorough way of following them up, moved 102 barriers by 4 kJ/mol (6%) on average, 13 of them by over 10, and by at most 26. Converging and vibrating the structures again in a triple-zeta basis on every atom moved 21 smaller cases' barriers by 1.2 kJ/mol (1.4%) on average, and by at most 4. The forces leave out the grid's response. Adding it, on a finer grid, moved 34 structures' free energies by 0.3 kJ/mol on average (0.4% of a typical barrier), and by at most 3.", "separate_reactants": {"about": "The zero of every level is the cluster alone at 1 mol/L, and the etchant together with its waters at 1 mol/L, each in the continuum. The etchant's waters are arranged as in a further search, for forms with fewer hydrogen bonds, whose softer vibrations lower the free energy. ", "cluster": {"centre": "Si3", "centre's_charge": 1.52, "centre's_neighbours": [{"atoms": "Si3–Si2", "group": "SiH₂(B), which leaves", "length_ang": 2.339, "bond_order": 0.91, "charge": 0.23}, {"atoms": "Si3–O4", "group": "OH", "length_ang": 1.67, "bond_order": 0.71, "charge": -0.93, "hydrogen_bonds_accepted": 0, "angle_from_the_leaving_atom": 111}, {"atoms": "Si3–O5", "group": "OH", "length_ang": 1.66, "bond_order": 0.73, "charge": -0.92, "hydrogen_bonds_accepted": 0, "angle_from_the_leaving_atom": 120}, {"atoms": "Si3–O6", "group": "OH", "length_ang": 1.666, "bond_order": 0.72, "charge": -0.92, "hydrogen_bonds_accepted": 0, "angle_from_the_leaving_atom": 112}], "highest_filled_eV": -8.521, "lowest_empty_eV": 0.82}, "etchant_with_its_waters": {"molecules": "HO₂⁻ + 3 H₂O", "highest_filled_eV": -8.871, "imaginary_modes_counted_as_real_per_cm": ["54i"]}}, "mechanism": "oxidation in several steps", "lowest_path_found": [{"point": "the reactants' complex", "molecules": "BSi₂H₇O₃²⁻ + H₂O₂ + 3 H₂O", "free_energy_at_25_C_kJ_per_mol": {"ωB97M-V": 20.0, "PBE0-D3(BJ)": 12.1, "r²SCAN-D4": 8.4, "LC-ωPBE-D3(BJ)": 24.8, "ωB97M-V in C-PCM": 14.8}, "energy_without_thermal_terms_by_ωB97M-V_kJ_per_mol": -71.8, "centre": "Si3", "centre's_charge": 1.47, "centre's_neighbours": [{"atoms": "Si3–Si2", "group": "SiH₂(B), which leaves", "length_ang": 2.356, "bond_order": 0.9, "charge": 0.21}, {"atoms": "Si3–O4", "group": "O", "length_ang": 1.604, "bond_order": 0.94, "charge": -1.08, "hydrogen_bonds_accepted": 2, "angle_from_the_leaving_atom": 116}, {"atoms": "Si3–O5", "group": "OH", "length_ang": 1.696, "bond_order": 0.66, "charge": -0.92, "hydrogen_bonds_accepted": 1, "angle_from_the_leaving_atom": 107}, {"atoms": "Si3–O6", "group": "OH", "length_ang": 1.688, "bond_order": 0.68, "charge": -0.93, "hydrogen_bonds_accepted": 0, "angle_from_the_leaving_atom": 111}]}, {"point": "saddle 1", "what": "Between the two ends of its descents, Si3–O7 forms.", "unstable_mode_per_cm": "151i", "that_mode_mostly_changes": ["Si3–O7"], "free_energy_at_25_C_kJ_per_mol": {"ωB97M-V": 63.9, "PBE0-D3(BJ)": 73.4, "r²SCAN-D4": 62.2, "LC-ωPBE-D3(BJ)": 75.7, "ωB97M-V in C-PCM": 63.2}, "energy_without_thermal_terms_by_ωB97M-V_kJ_per_mol": -10.0, "centre": "Si3", "centre's_charge": 1.48, "centre's_neighbours": [{"atoms": "Si3–Si2", "group": "SiH₂(B), which leaves", "length_ang": 2.357, "bond_order": 0.89, "charge": 0.23}, {"atoms": "Si3–O4", "group": "OH", "length_ang": 1.719, "bond_order": 0.62, "charge": -0.95, "hydrogen_bonds_accepted": 0, "angle_from_the_leaving_atom": 103}, {"atoms": "Si3–O5", "group": "OH", "length_ang": 1.679, "bond_order": 0.7, "charge": -0.89, "hydrogen_bonds_accepted": 1, "angle_from_the_leaving_atom": 120}, {"atoms": "Si3–O6", "group": "OH", "length_ang": 1.675, "bond_order": 0.71, "charge": -0.93, "hydrogen_bonds_accepted": 0, "angle_from_the_leaving_atom": 120}, {"atoms": "Si3–O7", "group": "O(O)", "length_ang": 2.335, "bond_order": 0.22, "charge": -0.6, "hydrogen_bonds_accepted": 1, "angle_from_the_leaving_atom": 79}], "other_imaginary_modes_counted_as_real_per_cm": ["6i"]}, {"point": "intermediate 1", "what": "an adduct", "molecules": "BSi₂H₉O₅²⁻ + 3 H₂O", "free_energy_at_25_C_kJ_per_mol": {"ωB97M-V": 39.8, "PBE0-D3(BJ)": 44.3, "r²SCAN-D4": 32.0, "LC-ωPBE-D3(BJ)": 50.8, "ωB97M-V in C-PCM": 36.8}, "energy_without_thermal_terms_by_ωB97M-V_kJ_per_mol": -52.2, "centre": "Si3", "centre's_charge": 1.49, "centre's_neighbours": [{"atoms": "Si3–Si2", "group": "SiH₂(B), which leaves", "length_ang": 2.376, "bond_order": 0.85, "charge": 0.2}, {"atoms": "Si3–O4", "group": "OH", "length_ang": 1.791, "bond_order": 0.52, "charge": -0.92, "hydrogen_bonds_accepted": 1, "angle_from_the_leaving_atom": 94}, {"atoms": "Si3–O5", "group": "OH", "length_ang": 1.707, "bond_order": 0.65, "charge": -0.88, "hydrogen_bonds_accepted": 1, "angle_from_the_leaving_atom": 121}, {"atoms": "Si3–O6", "group": "OH", "length_ang": 1.7, "bond_order": 0.69, "charge": -0.93, "hydrogen_bonds_accepted": 0, "angle_from_the_leaving_atom": 125}, {"atoms": "Si3–O7", "group": "O(O)", "length_ang": 1.849, "bond_order": 0.49, "charge": -0.55, "hydrogen_bonds_accepted": 1, "angle_from_the_leaving_atom": 85}]}, {"point": "saddle 2", "what": "Between the two ends of its descents, Si2–O7 forms, Si3–Si2 breaks, O7–O8 breaks and H19 moves from O6 to O8.", "unstable_mode_per_cm": "474i", "that_mode_mostly_changes": ["O7–O8", "Si2–O7"], "free_energy_at_25_C_kJ_per_mol": {"ωB97M-V": 65.8, "PBE0-D3(BJ)": 57.2, "r²SCAN-D4": 22.3, "LC-ωPBE-D3(BJ)": 92.3, "ωB97M-V in C-PCM": 65.1}, "energy_without_thermal_terms_by_ωB97M-V_kJ_per_mol": -20.7, "centre": "Si3", "centre's_charge": 1.55, "centre's_neighbours": [{"atoms": "Si3–Si2", "group": "SiH₂(B), which leaves", "length_ang": 2.447, "bond_order": 0.69, "charge": 0.25}, {"atoms": "Si3–O4", "group": "OH", "length_ang": 1.724, "bond_order": 0.6, "charge": -0.86, "hydrogen_bonds_accepted": 2, "angle_from_the_leaving_atom": 115}, {"atoms": "Si3–O5", "group": "OH", "length_ang": 1.736, "bond_order": 0.6, "charge": -0.95, "hydrogen_bonds_accepted": 0, "angle_from_the_leaving_atom": 89}, {"atoms": "Si3–O6", "group": "OH", "length_ang": 1.691, "bond_order": 0.69, "charge": -0.93, "hydrogen_bonds_accepted": 0, "angle_from_the_leaving_atom": 135}, {"atoms": "Si3–O7", "group": "O(O)", "length_ang": 1.747, "bond_order": 0.6, "charge": -0.58, "hydrogen_bonds_accepted": 1, "angle_from_the_leaving_atom": 77}], "other_changing_bonds": [{"atoms": "Si2–O7", "length_ang": 2.666, "bond_order": 0.14}, {"atoms": "O7–O8", "length_ang": 1.671, "bond_order": 0.77}]}, {"point": "the products' complex", "molecules": "BSi₂H₇O₄²⁻ + 4 H₂O", "free_energy_at_25_C_kJ_per_mol": {"ωB97M-V": -536.3, "PBE0-D3(BJ)": -514.8, "r²SCAN-D4": -530.9, "LC-ωPBE-D3(BJ)": -523.5, "ωB97M-V in C-PCM": -541.3}, "energy_without_thermal_terms_by_ωB97M-V_kJ_per_mol": -619.3, "centre": "Si3", "centre's_charge": 1.87, "centre's_neighbours": [{"atoms": "Si3–Si2", "group": "SiH₂(B)(O), which leaves", "length_ang": 3.145, "bond_order": 0, "charge": 0.95}, {"atoms": "Si3–O4", "group": "OH", "length_ang": 1.658, "bond_order": 0.72, "charge": -0.95, "hydrogen_bonds_accepted": 0}, {"atoms": "Si3–O5", "group": "OH", "length_ang": 1.664, "bond_order": 0.7, "charge": -0.93, "hydrogen_bonds_accepted": 0}, {"atoms": "Si3–O6", "group": "O(Si)", "length_ang": 1.633, "bond_order": 0.72, "charge": -1.02, "hydrogen_bonds_accepted": 0}, {"atoms": "Si3–O8", "group": "O", "length_ang": 1.597, "bond_order": 0.9, "charge": -1.05, "hydrogen_bonds_accepted": 3}], "imaginary_modes_counted_as_real_per_cm": ["70i"]}], "barrier": {"at_25_C_kJ_per_mol": {"ωB97M-V": 65.8, "PBE0-D3(BJ)": 73.4, "r²SCAN-D4": 62.2, "LC-ωPBE-D3(BJ)": 92.3, "ωB97M-V in C-PCM": 65.1}, "range_over_the_methods_kJ_per_mol": 30.1, "that_range_as_percent_of_ωB97M-V's_barrier": 46, "by_ωB97M-V_it_runs": "from the separate reactants to saddle 2", "its_parts_by_ωB97M-V_kJ_per_mol": {"energy_in_a_vacuum": 193.9, "the_continuum": -214.7, "zero_point_energy": 20.1, "thermal_enthalpy": -8.0, "minus_T_times_entropy": 74.5}, "the_same_rise_by_the_structures'_B3LYP-D4_kJ_per_mol": 59.5}, "rates": [{"celsius": 25, "barrier_by_ωB97M-V_kJ_per_mol": 65.8, "log10_of_the_rate_per_second_with_1_mol_per_L_of_etchant": {"ωB97M-V": 1.3, "PBE0-D3(BJ)": -0.1, "r²SCAN-D4": 1.9, "LC-ωPBE-D3(BJ)": -3.4, "ωB97M-V in C-PCM": 1.4}, "log10_of_the_dilute_rate_constant_from_the_separate_reactants_by_ωB97M-V_L_per_mol_s": 1.3}, {"celsius": 80, "barrier_by_ωB97M-V_kJ_per_mol": 78.8, "log10_of_the_rate_per_second_with_1_mol_per_L_of_etchant": {"ωB97M-V": 1.2, "PBE0-D3(BJ)": 0.3, "r²SCAN-D4": 2.0, "LC-ωPBE-D3(BJ)": -2.7, "ωB97M-V in C-PCM": 1.3}}], "net_reaction": {"about": "That bond's reaction with the neutral reagent, between separate molecules in the continuum with no explicit water, each at 1 mol/L but for water, which is pure. The path's own products may differ from these, as by taking up water. Against eight measured equilibria, ωB97M-V's net reactions are 28 kJ/mol (109%) too favourable for the four in which HF replaces a borate's OH, and 6 (47%) off on average for the rest.", "smiles": "OO + [BH3-][SiH2][Si](O)(O)O >> O + [BH3-][SiH2]O[Si](O)(O)O", "free_energy_at_25_C_kJ_per_mol": {"ωB97M-V": -546.3, "PBE0-D3(BJ)": -521.7, "r²SCAN-D4": -536.4, "LC-ωPBE-D3(BJ)": -536.5, "CCSD(T)": -555.6, "ωB97M-V in C-PCM": -550.5}, "energy_without_thermal_terms_by_ωB97M-V_kJ_per_mol": -567.5}, "other_saddles_or_held_points": {"about": "These are the structures' own B3LYP-D4 energies, with no thermal terms, above the reactants' complex. None is on the paths above.", "list": [{"between": ["the reactants' complex", "the products' complex"], "is_a_saddle": true, "energy_kJ_per_mol": 106.7, "changing_bonds_ang": ["Si–Si 2.46", "Si–O 1.87", "Si–O 2.52", "O–O 1.65"]}]}, "starts_in_the_search": 8431, "doubts": ["With a charge of -2, the continuum's errors are likely to be much larger than usual."], "series": ["Si(OH)₃ bound to a substituted Si, in which what changes is the group that leaves", "Si(OH)₃–SiH₂BH₃⁻ with each etchant"], "structures_ang": {"the separate cluster": ["B 0.891 0.450 2.001", "Si -0.408 1.034 0.567", "Si -0.320 -0.442 -1.246", "O -0.747 -1.983 -0.768", "O -1.241 -0.161 -2.598", "O 1.186 -0.469 -1.957", "H 0.591 -0.702 2.337", "H 0.841 1.210 2.975", "H 2.025 0.461 1.505", "H -1.867 1.064 0.937", "H -0.184 2.386 -0.051", "H -0.516 -2.241 0.138", "H -2.201 -0.127 -2.479", "H 1.950 -0.481 -1.361"], "the reactants' complex": ["B -2.619 -1.096 0.258", "Si -0.943 -2.152 0.699", "Si 1.166 -1.254 0.156", "O 1.331 -0.714 -1.346", "O 1.471 0.011 1.244", "O 2.392 -2.386 0.409", "O 2.462 2.075 -0.383", "O 2.707 1.422 -1.651", "O -0.732 1.576 1.839", "O -0.105 2.800 -0.610", "O -0.803 0.631 -2.142", "H -3.605 -1.748 0.622", "H -2.691 -0.913 -0.964", "H -2.630 -0.004 0.839", "H -0.916 -3.508 0.039", "H -0.818 -2.513 2.159", "H -1.479 1.021 1.543", "H 1.963 0.751 0.820", "H 2.419 -2.790 1.290", "H 2.186 0.535 -1.550", "H -0.413 2.071 -1.208", "H 0.053 0.988 1.722", "H 1.533 2.439 -0.494", "H -0.388 2.494 0.282", "H 0.003 0.088 -1.875", "H -1.544 0.178 -1.697"], "saddle 1": ["B -2.722 -2.012 -0.219", "Si -1.080 -1.551 0.885", "Si 0.752 -0.558 -0.216", "O 1.913 -1.824 -0.267", "O 1.728 0.546 0.589", "O 0.728 -0.398 -1.883", "O -0.809 1.178 -0.269", "O -0.302 2.443 -0.835", "O 4.126 -0.078 1.720", "O 0.808 3.051 1.533", "O -2.088 0.372 -2.402", "H -2.370 -2.360 -1.356", "H -3.345 -2.934 0.322", "H -3.447 -1.015 -0.299", "H -1.363 -0.699 2.094", "H -0.435 -2.759 1.524", "H 2.189 -2.137 0.605", "H 1.334 1.372 0.939", "H -0.092 -0.006 -2.231", "H -1.118 2.924 -1.053", "H 3.260 0.135 1.292", "H 4.571 -0.660 1.087", "H 0.380 3.058 0.641", "H 1.541 3.681 1.468", "H -2.463 -0.485 -2.130", "H -1.695 0.716 -1.538"], "intermediate 1": ["B 1.629 -2.027 0.234", "Si -0.358 -1.768 0.612", "Si -1.118 0.482 0.672", "O -0.559 0.744 2.353", "O -0.104 1.759 0.165", "O -2.696 0.957 1.088", "O -1.605 0.199 -1.090", "O -2.191 1.340 -1.824", "O 0.395 -0.646 -2.726", "O 2.139 0.514 2.610", "O 0.462 2.199 -2.443", "H 2.013 -1.261 -0.662", "H 1.835 -3.198 -0.110", "H 2.292 -1.796 1.254", "H -0.770 -2.330 1.952", "H -1.230 -2.561 -0.328", "H -0.976 0.145 2.988", "H 0.364 2.192 0.893", "H -3.303 0.922 0.334", "H -1.384 1.783 -2.175", "H 1.051 -0.981 -2.086", "H -0.378 -0.406 -2.152", "H 1.154 0.622 2.560", "H 2.299 -0.279 2.066", "H 0.638 1.278 -2.726", "H 0.400 2.116 -1.459"], "saddle 2": ["B 1.256 -2.702 0.996", "Si -0.548 -2.085 0.287", "Si -0.926 0.235 0.967", "O 0.361 1.327 0.616", "O -0.415 -0.176 2.574", "O -2.242 1.098 1.585", "O -1.562 0.192 -0.660", "O -2.364 1.551 -1.209", "O 0.221 0.029 -2.805", "O 2.349 0.128 -0.908", "O 0.008 3.165 -1.347", "H 1.411 -2.290 2.154", "H 2.174 -2.271 0.284", "H 1.293 -3.939 0.986", "H -1.715 -2.757 0.970", "H -0.791 -2.428 -1.153", "H 0.827 1.616 1.414", "H 0.287 -0.849 2.571", "H -2.727 1.495 0.840", "H -1.597 2.144 -1.368", "H 1.061 0.029 -2.300", "H -0.454 0.053 -2.088", "H 1.688 0.609 -0.357", "H 2.352 -0.767 -0.518", "H 0.225 2.569 -0.587", "H -0.171 4.027 -0.944"], "the products' complex": ["B 2.662 0.380 0.793", "Si 1.371 -0.003 2.266", "Si -1.326 0.526 0.736", "O -1.091 2.083 0.217", "O -2.786 0.553 1.535", "O -0.270 0.181 1.933", "O -0.258 0.101 -2.786", "O -1.299 -0.525 -0.466", "O 0.609 -2.385 -0.383", "O -3.472 -1.908 -1.050", "O 1.032 2.177 -1.548", "H 2.436 -0.301 -0.215", "H 3.788 0.108 1.231", "H 2.630 1.584 0.505", "H 1.469 -1.396 2.830", "H 1.582 0.851 3.490", "H -0.348 2.205 -0.422", "H -3.571 0.626 0.974", "H -3.758 -2.318 -0.221", "H 1.398 -1.826 -0.284", "H -0.680 -0.157 -1.905", "H -0.136 -1.718 -0.390", "H -2.651 -1.384 -0.805", "H 0.304 -0.651 -3.023", "H 1.680 1.779 -0.933", "H 0.684 1.419 -2.080"]}, "run_times": ["search by a learned potential (OrbMol-v2) plus a model of solvation (26 atoms): 572 s on 32 vCPUs (AMD EPYC).", "convergence of saddles, with the descents to their ends, by B3LYP-D4 in C-PCM water, in PySCF, 7 runs (26 atoms): 337 to 2,844 s each on 8 vCPUs (AMD EPYC, Intel Xeon).", "relaxation of the lowest candidates by B3LYP-D4 in C-PCM water, in PySCF, 4 runs (26 atoms): 145 to 515 s each on 8 vCPUs (AMD EPYC).", "vibrations by B3LYP-D4 in C-PCM water, in PySCF, 7 runs (15 to 26 atoms): 180 to 947 s each on 16 vCPUs (AMD EPYC, Intel Xeon).", "def2-TZVPD single points in PySCF, in four functionals in SMD water, and in ωB97M-V also in C-PCM and a vacuum, 12 runs (3 to 26 atoms): 18 to 1,244 s each on 4 vCPUs (AMD EPYC, Intel Xeon).", "search by a learned potential (OrbMol-v2) plus a model of solvation, 3 runs (12 to 15 atoms): 103 to 329 s each on 16 vCPUs (AMD EPYC).", "relaxation of the lowest candidates by B3LYP-D4 in C-PCM water, in PySCF, 5 runs (3 to 15 atoms): 17 to 178 s each on 4 vCPUs (AMD EPYC, Intel Xeon).", "vibrations by B3LYP-D4 in C-PCM water, in PySCF, 4 runs (3 to 14 atoms): 7 to 598 s each on 4 vCPUs (AMD EPYC, Intel Xeon).", "search by a learned potential (OrbMol-v2) plus a model of solvation, 2 runs (3 to 4 atoms): 10 to 60 s each on 4 vCPUs (AMD EPYC)."]}